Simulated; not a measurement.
{"formula": "Rb2TlMn2Cl7", "space_group": "I4/mmm", "property": "electric field gradients and quadrupole couplings", "method": {"name": "r²SCAN+U+rVV10 (U = 1.7 eV on Mn)", "program": "dft", "known_error": "In our tests on 74 crystals, none a known magnet or with a U, 83 quadrupole couplings lay typically 10% from the measured ones, but small ones can be far off, and in four salts with nearly degenerate d orbitals Fe's Mössbauer splittings were mostly 1.6 to 3 times too large."}, "notes": ["The gradients are for atoms at rest. Vzz is the tensor's principal value of largest size. A coupling is the size of eQVzz/h, for the isotope's tabulated quadrupole moment Q (Stone, IAEA, INDC(NDS)-0833, 2021). A site's number counts its element's sites in the structure's order.", "Spin–orbit coupling is left out, which can move the gradients at and beside Tl. In our tests it moved some heavy elements' by next to nothing, and Bi's in Bi₂Se₃ by over half.", "We haven't compared a gradient at Tl with measurement, so the known error doesn't cover it.", "The gradients are those of the magnetic state, whose order, uneven filling of the orbitals or slight distortion can give a site a gradient or an asymmetry that the structure's symmetry forbids. Where it makes a site's atoms differ, the largest is given. An NQR line leaves out the hyperfine field of that order, which would split it.", "The remaining notes are on the crystal's structure and ground state.", "In our tests on five chlorides and bromides, the gap in r²SCAN with a U was up to 1.5 eV too narrow.", "With spin–orbit coupling a gap in r²SCAN+U+rVV10 is usually too narrow, so it needn't be nearer the real one than the gap without.", "r²SCAN+U+rVV10 can choose the wrong magnetic order, or give one to a crystal that really has none."], "structure": {"cell": {"a": 5.003, "c": 25.943}, "sites": [["Rb", "4e", 0, 0, 0.1812], ["Tl", "2a", 0, 0, 0], ["Mn", "4e", 0, 0, 0.4022], ["Cl", "2b", 0, 0, 0.5], ["Cl", "4e", 0, 0, 0.306], ["Cl", "8g", 0, 0.5, 0.0938]], "relaxed_in": "r²SCAN+U+rVV10 (U = 1.7 eV on Mn)", "starting_structure": "a calculated one from the Alexandria database"}, "values": {"sites": {"Rb": {"Vzz_1e21_V_per_m2": -1.32, "asymmetry": 0.0, "isotope": "87Rb", "quadrupole_coupling_size_MHz": 4.27, "highest_NQR_line_MHz": 2.14}, "Tl": {"Vzz_1e21_V_per_m2": 0.55, "asymmetry": 0.0}, "Mn": {"Vzz_1e21_V_per_m2": -0.84, "asymmetry": 0.0, "isotope": "55Mn", "quadrupole_coupling_size_MHz": 6.74, "highest_NQR_line_MHz": 2.02}, "Cl1": {"Vzz_1e21_V_per_m2": 8.65, "asymmetry": 0.0, "Vzz_axis": "along c (towards a neighbouring Mn)", "isotope": "35Cl", "quadrupole_coupling_size_MHz": 17.1, "highest_NQR_line_MHz": 8.54}, "Cl2": {"Vzz_1e21_V_per_m2": 5.2, "asymmetry": 0.0, "Vzz_axis": "along c (towards a neighbouring Mn)", "isotope": "35Cl", "quadrupole_coupling_size_MHz": 10.3, "highest_NQR_line_MHz": 5.14}, "Cl3": {"Vzz_1e21_V_per_m2": 8.7, "asymmetry": 0.08, "Vzz_axis": "at right angles to c (towards a neighbouring Mn)", "isotope": "35Cl", "quadrupole_coupling_size_MHz": 17.2, "highest_NQR_line_MHz": 8.61}}}, "ground_state": {"method": "r²SCAN+U+rVV10", "program": "dft", "energy_above_hull_meV_per_atom": 8, "magnetic_order": "antiferromagnetic"}, "notes_on_the_results": {"notes": ["By Löwdin's projections, Cl1's p orbital along the axis of Vzz holds 1.82 electrons, and the two across it 1.89 each on average; Cl2's p orbital along the axis of Vzz holds 1.86 electrons, and the two across it 1.94 each on average; Cl3's p orbital along the axis of Vzz holds 1.82 electrons, and the two across it 1.92 each on average. These counts move charge from anions to cations, so they compare only between sites with like neighbours, and to about 0.03 electron. In our tests an imbalance of under 0.2 electron followed the gradient poorly."]}, "run_times": {"this_property": ["r²SCAN+U+rVV10 single point with electric field gradients (24 atoms, 64 k-points, spin-polarised): 22 s on 16 vCPUs (AMD EPYC).", "r²SCAN+U+rVV10 single point (24 atoms, 64 k-points, spin-polarised): 63 s on 16 vCPUs (Intel Xeon).", "Together these used 23 vCPU-minutes."]}}